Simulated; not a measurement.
{"formula": "MgIn4Sn", "space_group": "P-6m2", "property": "electric field gradients and quadrupole couplings", "method": {"name": "r²SCAN", "program": "dft", "known_error": "In our tests on 74 crystals, 83 quadrupole couplings of various elements lay typically 10% from the measured ones, and within 25% four times in five, though small ones can be far off."}, "notes": ["The gradients are for atoms at rest. Vzz is the tensor's principal value of largest size. A coupling is the size of eQVzz/h, for the isotope's tabulated quadrupole moment Q (Stone, IAEA, INDC(NDS)-0833, 2021). A site's number counts its element's sites in the structure's order.", "Spin–orbit coupling is left out, which can move the gradients at and beside In and Sn. In our tests it moved some heavy elements' by next to nothing, and Bi's in Bi₂Se₃ by over half.", "The remaining notes are on the crystal's structure and ground state.", "r²SCAN puts grey tin, the reference for Sn, about 0.1 eV per atom too far below white tin, the metal (against the real difference in Mehl et al., arXiv:2010.07168). So a metal's formation energy can be about 0.1 eV too high for each Sn atom, as our fit to measured intermetallics also finds, with a wide scatter. That changes its energy above the hull only where elemental Sn is a competing phase."], "caution": "Some of these results are doubtful; see the notes after them.", "values": {"sites": {"Mg": {"Vzz_1e21_V_per_m2": 0.01}, "In1": {"Vzz_1e21_V_per_m2": -1.58, "asymmetry": 0.0, "Vzz_axis": "along c", "isotope": "115In", "quadrupole_coupling_size_MHz": 29.6, "highest_NQR_line_MHz": 4.93}, "In2": {"Vzz_1e21_V_per_m2": -4.91, "asymmetry": 0.0, "Vzz_axis": "along c", "isotope": "115In", "quadrupole_coupling_size_MHz": 91.6, "highest_NQR_line_MHz": 15.3}, "Sn": {"Vzz_1e21_V_per_m2": null}}}, "structure": {"cell": {"a": 3.349, "c": 15.763}, "sites": [["Mg", "1a", 0, 0, 0], ["In", "2g", 0, 0, 0.3257], ["In", "2h", "1/3", "2/3", 0.1562], ["Sn", "1d", "1/3", "2/3", 0.5]], "relaxed_in": "r²SCAN", "starting_structure": "a calculated one, made by putting other elements into a structure from the Materials Project or the Crystallography Open Database and relaxing it with the learned potential PET-OMat"}, "ground_state": {"method": "r²SCAN", "program": "dft", "energy_above_hull_meV_per_atom": 95, "magnetic_order": "none"}, "notes_on_the_results": {"notes": ["In 10²¹ V/m², Vzz comes out as −0.86 (asymmetry 0.00) at Sn. That isn't given as a value, since it changes much with the k-points.", "At In1, a coarser mesh of k-points changes the gradient by 10%.", "By Löwdin's projections, In1's p orbital along the axis of Vzz holds 0.57 electrons, and the two across it 0.56 each on average; In2's p orbital along the axis of Vzz holds 0.86 electrons, and the two across it 0.64 each on average. These counts move charge from anions to cations, so they compare only between sites with like neighbours, and to about 0.03 electron. In our tests such counts followed large changes of a gradient, but not always those of about 10%.", "At Mg, a coarser mesh of k-points may change the gradient by up to a quarter, or by 0.04 × 10²¹ V/m² where it is small.", "At Mg the asymmetry comes out as 0.00, and 25Mg's coupling and highest NQR line as 0.071 and 0.021 MHz. Only Vzz is given as a value, and it shows only that the gradient is near zero, since in a metal so small a one may be mostly the k-mesh's noise.", "The remaining notes are on the crystal's structure and ground state.", "Another structure of this formula, one from Alexandria in space group C2/c, lies 37 meV per atom below the crystal."]}, "run_times": {"this_property": ["r²SCAN single point with electric field gradients (6 atoms, 3,456 k-points): 9 s on 16 vCPUs (AMD EPYC).", "r²SCAN single point with electric field gradients (6 atoms, 1,444 k-points): 21 s on 4 vCPUs (AMD EPYC).", "r²SCAN single point (6 atoms, 675 k-points): 18 s on 4 vCPUs (AMD EPYC).", "Together these used 5.0 vCPU-minutes."]}}